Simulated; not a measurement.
{"step": "SiH2F2* → SiH2F* + F*", "face": "hexagonal MoSi₂(10-11)", "about": "Part of a network of reactions for the thermal atomic layer deposition of MoSi2 on itself. The slab was cut from the crystal at rev-vdW-DF2's lattice (a = 4.612, c = 6.600 Å), and is 6.8 Å thick, with its lowest 45% of atoms held and Si outermost. In rev-vdW-DF2 it had the lowest surface energy, by only 0.7%, of 24 endings of 6 low-index faces that aren't polar, each in its smallest cell, at chemical potentials midway between those of the film's equilibria with its two neighbouring solids. In rev-vdW-DF2's tests of this slab with Cl, CO and an adatom, a finer k-mesh than the energies' moved an energy of adsorption by up to 0.02 eV (1.5%), a wider cell (where the site was the same) by 0.02 eV (1.3%), and more held layers by 0.03 eV (2.0%), where the percentages are of those energies' mean size. The solid MoSi2 of a cycle's reactions is the usual form, against which this one's static energy is +0.028 eV an atom in rev-vdW-DF2. The film is taken to be this form of the crystal, though it may grow in another, or be amorphous.", "method": "Plane-wave PAW DFT in our DFT code. rev-vdW-DF2 made the structures and vibrations, from starts that learned potentials proposed, and r²SCAN+rVV10, optB88-vdW and RPBE are single points on those structures. optB88-vdW is close kin to rev-vdW-DF2, so their agreement shows little, and RPBE has no dispersion, so it binds large fragments too weakly. A star marks what is adsorbed. Each fragment is alone in its cell on a clean face, where a film that grows is crowded and rough. Energies are electronic, with no zero-point energy unless they say so. The slab is Mo18Si42, with its lowest 27 atoms held, in a cell of 1.07 nm² by 25 Å, with a dipole correction. Its k-mesh is 2×2 shifted for structures and 3×3 for energies, which are extrapolated from a Gaussian smearing of 0.2 eV. Each energy had a search for lower electronic states. rev-vdW-DF2's also tested for a magnet, and the other methods have spin only where it found one. Wavenumbers are with the slab held still, so by the reduced mass the stretch of a bond to one of its atoms is too low, by up to about half where that atom is much the lighter. Reactants and products are each at their lowest found, and apart, from runs that aren't among those timed here. For a metal complex that any cycle doses, a whole silane, H2, O2, O3 and N2O, that is only among the forms in which it lands from the gas. Free molecules and solids were relaxed in rev-vdW-DF2 too, in cells and meshes of their own, and each method has one cutoff for them and the slab. Atoms count as bonded within 1.22 times the sum of their covalent radii plus 0.1 Å, and hollows of different stacking aren't told apart.", "search": "The learned potential PET-MAD began 18 scans and 40 guesses with the bonds half made, and refined the lowest, which it also tried at 24 other places. Another learned potential climbed from 32 copies of the lowest tops. DFT tried 3 of the lowest paths, and a lower one may exist. Moves between sites and conformers are taken to be faster than the step. One calculator jumped between all these structures, which is the likely cause of any warning on its trajectory's energy.", "known_errors": ["Against 15 barriers of small molecules on Ru, Rh, Ir and NiAl, derived from measurements (three are those of functionals that match molecular beams, one of them RPBE), the mean absolute error was 0.41 eV (46% of the mean size) in rev-vdW-DF2, 0.50 (55%) in r²SCAN+rVV10, 0.35 (39%) in optB88-vdW and 0.16 (18%) in RPBE. On average rev-vdW-DF2 put the 7 from the gas 0.56 eV (77%) too low, the 5 splittings on the surface 0.29 eV (31%) too low and the 3 recombinations 0.28 eV (22%) too high. In rev-vdW-DF2, 29 differences between them of over 0.2 eV (0.87 on average) were 58% off, and 86% had the right sign. So rev-vdW-DF2 missed our pass mark (0.2 eV and 25%, with differences under 50% off and 85% right in sign). RPBE met it. Trends between faces are barely tested. No measured case had a halogen, a precursor or a large ligand, or was on Mo or a silicide.", "A random 162 steps were searched again on PET-MAD alone, about three times as hard and from another seed. In rev-vdW-DF2 its top was over 0.1 eV lower (about 14% of a typical barrier) in 24, and that much higher in 11. Only 10 of the lower ones were converged saddles that lead to the products, and those were at most 0.5 eV lower.", "As a test of the program alone, VASP made r²SCAN+rVV10 single points on the same structures for 1099 steps of smaller fragments without spin. Its barriers differed from our DFT code's by a mean 0.004 eV (0.6% of their mean size), and by at most 0.03."], "outcome": "The top is a saddle that was converged on DFT's forces, with a negative curvature along its mode. DFT relaxations from its two sides gave the structures before and after it. Those could stop at 0.05 eV/Å, so either may be a shelf and no true minimum.", "top_above_the_reactants_eV": {"rev-vdW-DF2": 0.8, "r²SCAN+rVV10": 0.76, "optB88-vdW": 0.86, "RPBE": 1.04, "range": "0.28 eV, 32% of their mean size (0.10 eV without RPBE)"}, "top_above_the_free_molecule_eV": {"rev-vdW-DF2": 0.55, "r²SCAN+rVV10": 0.5, "optB88-vdW": 0.55, "RPBE": 1.12, "range": "0.62 eV, 91% of their mean size (0.05 eV without RPBE)", "signs": "agree"}, "reaction_energy_eV": {"rev-vdW-DF2": -0.35, "r²SCAN+rVV10": -0.48, "optB88-vdW": -0.21, "RPBE": 0.09, "range": "0.57 eV, 202% of their mean size (0.27 eV without RPBE)", "signs": "differ, but only by RPBE's"}, "rates": {"about": "By transition-state theory, at kT/h over the highest in free energy of the top and the two sides, with no tunnelling, diffusion or count of equivalent paths. Where two fragments meet, a constant is per site, and is to be multiplied by both coverages. The adsorbate's atoms vibrate harmonically on a rigid slab, with imaginary modes and those under 50 cm⁻¹ raised to that, which understates the entropy of what is loosely bound.", "°C": [200, 300, 400], "forward": {"rev-vdW-DF2_zero_point_change_to_the_top_eV": -0.03, "rev-vdW-DF2_prefactor_over_the_top_at_300_°C_per_s": "1.1e+11", "log10_rate_constant_per_s": {"rev-vdW-DF2": [2.9, 4.3, 5.3], "r²SCAN+rVV10": [3.2, 4.6, 5.6], "optB88-vdW": [2.3, 3.8, 4.9], "RPBE": [0.3, 2.2, 3.5], "range": [2.9, 2.4, 2.1], "range_without_RPBE": [0.9, 0.8, 0.7]}}, "backward": {"rev-vdW-DF2_zero_point_change_to_the_top_eV": 0.02, "rev-vdW-DF2_prefactor_over_the_top_at_300_°C_per_s": "1.1e+13", "log10_rate_constant_per_s": {"rev-vdW-DF2": [0.6, 2.8, 4.3], "r²SCAN+rVV10": [-0.4, 2.0, 3.6], "optB88-vdW": [1.5, 3.5, 5.0], "RPBE": [2.8, 4.6, 5.9], "range": [3.2, 2.6, 2.3], "range_without_RPBE": [1.9, 1.5, 1.4]}}, "from_the_gas": {"about": "Of an ideal gas that is trapped at every collision, and then either leaves or takes this step, on 15 sites a nm².", "collisions_per_site_and_s_at_10_Pa": [9800.0, 8900.0, 8200.0], "log10_chance_per_collision": {"rev-vdW-DF2": [-10.0, -8.8, -8.0], "r²SCAN+rVV10": [-9.5, -8.4, -7.6], "optB88-vdW": [-10.0, -8.8, -7.9], "RPBE": [-16.1, -13.8, -12.2], "range": [6.6, 5.4, 4.6], "range_without_RPBE": [0.5, 0.4, 0.4]}}}, "in_rev-vdW-DF2": {"apart": {"SiH2F2*": "no bond to the slab", "F*": "F to 1 Si", "SiH2F*": "Si to 2 Mo and 1 Si; H to 1 Mo"}, "along_the_path": {"before": {"eV_against_the_top_on_the_structures_mesh": -0.78, "parting_F1–Si2_Å": 1.61, "bonded": "no bond to the slab"}, "top": {"eV_against_the_top_on_the_structures_mesh": 0.0, "parting_F1–Si2_Å": 1.88, "bonded": "F to 1 Si; Si to 1 Si"}, "after": {"eV_against_the_top_on_the_structures_mesh": -0.88, "parting_F1–Si2_Å": 3.47, "bonded": "F to 1 Si; Si to 1 Si"}}, "at_the_top": {"bonds_to_the_slab_Å": {"F1–Si(s)": [1.85], "Si2–Si(s)": [2.67]}, "own_bonds_Å": {"F1–Si2": 1.88, "Si2–H3": 1.49, "Si2–H4": 1.48, "Si2–F5": 1.62}, "bader_charge_e": -0.37, "bader_charges_e": {"F1": -0.91, "Si2": 2.65, "H3": -0.63, "H4": -0.63, "F5": -0.85}, "work_function_eV": {"clean": 5.07, "with_it": 5.21}, "largest_move_of_a_slab_atom_Å": 0.08, "wavenumbers_cm-1": "169i 44 85 123 147 215 291 408 507 765 789 854 884 2123 2207", "structure_Å": "F1 0.00 0.00 1.24; Si2 1.20 -1.09 2.18; H3 2.58 -1.65 2.08; H4 0.21 -1.87 2.95; F5 1.56 0.25 3.01; Si(s) -0.44 -0.10 -0.55; Si(s) 0.74 -2.53 -0.02"}}, "notes": ["SiH2F2* is taken as it lands from the gas, with no full bond from its Si to the slab. A form with one may be much lower, and may be the one in which it lands on another face."], "doubts": ["Some of these results are doubtful; see the notes after them."], "notes_on_the_results": {"doubts": ["SiH2F* moves an atom of the slab by 0.94 Å, so it doesn't simply lie on the face as that was cut.", "SiH2F* has a pose 0.16 eV lower in rev-vdW-DF2 that counts as broken, though its Si–H distance is only 2.20 Å, so its energy depends on where a bond is taken to end."]}, "run_times": ["a search for a fragment's poses with the learned potential PET-MAD (65 atoms): 330 s on 16 vCPUs (AMD EPYC).", "a search for a step's saddles with the learned potential PET-MAD (65 atoms): 1,509 s on 16 vCPUs (AMD EPYC).", "rev-vdW-DF2 search for a saddle and its ends in our DFT code, with the learned potential PET-MAD choosing the steps (65 atoms): 1,465 s on 16 vCPUs (Intel Xeon).", "rev-vdW-DF2 relaxation of a slab in our DFT code (60 atoms): 35 s on 16 vCPUs (Intel Xeon).", "rev-vdW-DF2 single point on a slab in our DFT code, with a search for lower electronic states, 3 runs (60 to 65 atoms): 21 to 358 s each on 16 vCPUs (AMD EPYC, Intel Xeon).", "r²SCAN+rVV10 single point on a slab in our DFT code, with a search for lower electronic states, 2 runs (60 to 65 atoms): 94 to 113 s each on 16 vCPUs (AMD EPYC, Intel Xeon).", "optB88-vdW single point on a slab in our DFT code, with a search for lower electronic states, 2 runs (60 to 65 atoms): 38 to 70 s each on 16 vCPUs (Intel Xeon).", "RPBE single point on a slab in our DFT code, with a search for lower electronic states, 2 runs (60 to 65 atoms): 15 to 33 s each on 16 vCPUs (AMD EPYC, Intel Xeon).", "searches for saddles and their ends with a learned potential, and not DFT (65 atoms): 22 s on one shared H100.", "rev-vdW-DF2 force constants of an adsorbate by finite differences in our DFT code (65 atoms): 300 s on 16 vCPUs (AMD EPYC)."]}